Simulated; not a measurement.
{"formula": "ScSi3", "space_group": "Cmcm", "property": "Bader charges", "method": {"name": "r²SCAN, with Bader's analysis of the density", "program": "our DFT code", "known_error": "In our tests on over 100 crystals, our DFT code's and VASP's mean charges of an element differed by 0.01 e in the median, and by about 0.3 e at most, in perchlorates, where our DFT code's match a calculation with all the electrons."}, "notes": ["Sites are numbered by element in the order of the structure's list, and are given only where an element's atoms differ by 0.05 e or more.", "A Bader charge is not an oxidation state: in a salt it's usually smaller, and in an alloy it also counts how the atoms share the space.", "Our own script averages the atoms' charges, and gives any maximum of the density on a bond between two like atoms of a non-metal or metalloid to those atoms.", "Electrons between the atoms, as in an electride, count as an atom's unless the density has a maximum there."], "structure": {"cell": {"a": 3.724, "b": 19.437, "c": 3.686}, "sites": [["Sc", "4c", 0, 0.0816, 0.25], ["Si", "4c", 0, 0.4623, 0.25], ["Si", "4c", 0, 0.6886, 0.25], ["Si", "4c", 0, 0.8107, 0.25]], "relaxed_in": "r²SCAN", "starting_structure": "a calculated one from the Alexandria database"}, "values": {"mean_charges_e": {"Sc": 1.48, "Si": -0.49}, "charges_of_unlike_sites_e": {"Si1": -0.92, "Si2": -0.3, "Si3": -0.27}, "mean_basin_volumes_Å3": {"Sc": 10.7, "Si": 18.7}}, "ground_state": {"method": "r²SCAN", "program": "our DFT code", "energy_above_hull_meV_per_atom": 113, "magnetic_order": "none"}, "run_times": {"this_property": ["Our DFT code, r²SCAN single point with Bader charges (8 atoms, 720 k-points): 17 s on 4 vCPUs (AMD EPYC)."]}}